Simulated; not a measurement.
{"formula": "C8H8Cl2CoN2S2", "space_group": "C2/c", "property": "lattice thermal conductivity", "of": {"temperature_K": 300}, "method": {"name": "the phonons' Boltzmann equation with three-phonon, four-phonon and isotope scattering but none by spins, and wave-like tunnelling between branches, on forces from r²SCAN+rVV10", "program": "The DFT code, phono3py 4.13 and FourPhonon 1.3, with our own scripts for the force constants", "known_error": "In our tests near 300 K, some in PBEsol, crystals that were too anharmonic for this method or had imaginary modes came out at 0.3 to 4 times the measured value."}, "notes": ["The forces are those of the ferromagnetic state that was calculated, at 0 K. Heat that the spins carry is left out, and so is their scattering of phonons. That scattering would lower the lattice's part, above all where the spins are disordered. In our test at 300 K, MnF₂, MnO and MnTe, and NiO and Fe₂O₃ with a U, came out at 0.7 to 1.4 times their measured conductivities, but Cr₂O₃ at 3.4 times.", "Wavevectors q are in the reciprocal axes of the conventional cell.", "The remaining notes are on the crystal's structure and ground state.", "Without a U, the gap in r²SCAN+rVV10 of a compound with moments on an open d shell can be several times too narrow.", "r²SCAN+rVV10 can choose the wrong magnetic order, or give one to a crystal that really has none."], "caution": "Some of these results are doubtful; see the notes after them.", "values": {"conductivity_W_per_m_K": null}, "structure": {"cell": {"a": 10.34, "b": 15.389, "c": 7.285, "beta": 102.85}, "sites": [["N", "8f", 0.2458, 0.1592, 0.1316], ["H", "4e", 0, 0.3266, 0.25], ["H", "4e", 0, 0.6482, 0.25], ["H", "8f", 0.1572, 0.1892, 0.0828], ["H", "8f", 0.2004, 0.4063, 0.41], ["H", "8f", 0.1906, 0.3122, 0.7577], ["Co", "4e", 0, 0.8744, 0.25], ["C", "4e", 0, 0.3969, 0.25], ["C", "4e", 0, 0.5778, 0.25], ["C", "8f", 0.1123, 0.4417, 0.3409], ["C", "8f", 0.1142, 0.4674, 0.838], ["C", "8f", 0.2369, 0.4206, 0.9246], ["S", "8f", 0.1487, 0.0284, 0.907], ["Cl", "8f", 0.0762, 0.2123, 0.5499]], "relaxed_in": "r²SCAN+rVV10", "starting_structure": "a measured one from the Crystallography Open Database"}, "ground_state": {"method": "r²SCAN+rVV10", "program": "dft", "energy_above_hull_meV_per_atom": 228, "magnetic_order": "ferromagnetic", "kind_of_order_is_decided_in_this_method": false}, "notes_on_the_results": {"notes": ["The conductivity isn't settled, since the calculation gives its phonons a mean width of 8.4% of their frequencies, which is too wide for the method, whose limit is 8%. That width may be the method's error, since the crystal has stiff bonds, with phonons up to 3490 cm⁻¹, and where such bonds swing, as in a molecular ion, this method can overstate four-phonon scattering. Without four-phonon scattering, whose calculated rates are unsure once they are so high, the mean width would be 2.1%. The fitted force constants give no imaginary phonon.", "Much of the heat would pass by tunnelling between modes, which this method overestimates in a crystal of weakly bound layers, chains or molecules. The solution itself came to 1.34 W/(m K), as a mean over directions. That and the figures below may be far off, and count as no values. In our tests, crystals that were too anharmonic mostly came out at 0.4 to 0.9 times their measured conductivities, but CuI at 4 times. The force constants were fitted to the forces in 70 randomly displaced supercells, with Born charges found by perturbation theory with PBEsol+U, on the crystal as relaxed in that, with a U of 3.32 eV on Co.", "By direction, the solution came to 1.61 W/(m K) along a, 1.32 along b and 0.68 along c, and its principal values are 0.30, 1.32 and 2.40. The lowest lies 25° from c. The lowest isn't settled, since much of it is tunnelling between modes, which this method overestimates across weakly bound layers or chains. The middle principal value, 1.32, may be too high, since 74% of it is tunnelling between modes, which this method overestimates across weakly bound chains or molecules.", "The heat capacity is 1.56 MJ/(m³ K). In displacements as large as classical thermal motion's, the cubic forces are 13% of the harmonic ones. The strongest bonds set that figure, which says little of a loosely held atom. Over all the modes, most of which carry little heat, the phonons' widths are on average 8.4% of their frequencies, and would be 2.1% without four-phonon scattering. Four-phonon collisions make 32% of the scattering of those that carry the heat.", "Half of the heat is carried by phonons below 40 cm⁻¹, and nine tenths below 184, in a spectrum that reaches 3490 and whose widest gap runs from 1660 to 3168. Half is carried by free paths of over 10 nm, in modes that hold 0.90% of the heat capacity. Half is carried by phonons that are faster than 2.1 km/s, and half by those that live longer than 4.4 ps. These medians follow whichever modes still carry the heat, so more scattering can raise them.", "By frequency, in steps of 50 cm⁻¹ from zero, the shares of the heat are 67, 10, 8, 5, 2, 1 and 3%, with 4% above 350. By branch, counted from the lowest at each wavevector, the first 6 carry 15, 26, 26, 2, 2 and 2%, and the other 132 together 27%.", "These are the 8 modes with the largest shares of the heat on this mesh of 90 wavevectors, each with its number of equivalent wavevectors, its frequency, speed and lifetime, and their joint share: branch 3 at q = (0, 0, 1/5), ×2, 46 cm⁻¹, 5.9 km/s, 5.5 ps, 8.5%; branch 3 at q = (1/3, 0, −1/5), ×2, 38 cm⁻¹, 5.0 km/s, 5.9 ps, 7.0%; branch 2 at q = (1/3, 0, 0), ×2, 24 cm⁻¹, 2.6 km/s, 9.9 ps, 3.7%; branch 3 at q = (0, 1/3, 1/5), ×4, 47 cm⁻¹, 3.4 km/s, 4.0 ps, 3.4%; branch 2 at q = (0, 0, 1/5), ×2, 20 cm⁻¹, 2.3 km/s, 14 ps, 3.3%; branch 2 at q = (0, 1/3, 0), ×2, 16 cm⁻¹, 2.1 km/s, 22 ps, 3.0%; branch 3 at q = (1/3, 1/3, −1/5), ×4, 40 cm⁻¹, 3.8 km/s, 2.4 ps, 2.8%; branch 2 at q = (1/3, 1/3, 0), ×4, 30 cm⁻¹, 2.2 km/s, 6.9 ps, 2.8%. The modes nearest Γ also stand for the longer waves that the mesh misses, so their shares, and those of the lowest frequencies, depend on the mesh. The four-phonon rates are sampled at random, so the lifetime and share of a mode that is scattered mostly that way can be far off.", "It would be 32% higher without four-phonon scattering, 1% higher with one isotope of each element, and the same by relaxation times, which treat every collision as resisting the flow. Tunnelling between modes gives 50% of it, or 0.67 W/(m K), which is left out of the shares of the heat above. Our own correction for the longest sound waves, which phono3py's mesh samples poorly, gives 11% of the conductivity. In grains of 100 nm, whose walls scatter every phonon, it is 1.25 W/(m K), or 93% as much. That includes 0.67 W/(m K) of tunnelling, which was calculated again with the walls' scattering added to the modes' widths. Of the heat in those grains, tunnelling aside, half is carried below 42 cm⁻¹ and nine tenths below 207, and the lowest three branches carry 62%. Tunnelling isn't calculated again for the mean values without four-phonon scattering and with one isotope of each element, but is held at 0.67 W/(m K).", "By the fitted force constants, the lowest optical mode at Γ is 55 cm⁻¹, with 54% of its kinetic energy on Cl and 34% on Co; and the lowest mode of the waves that double the cell, at q = (1/2, 1/2, 1/2), is 23 cm⁻¹, with 26% of its kinetic energy on Cl, 24% on C, 20% on Co, 16% on S and 12% on N. Under 40 cm⁻¹ the fit can be off by tens of cm⁻¹, and can hide a weak instability. A mode can be low because its atoms are heavy, so these shares needn't show which atom is held most loosely.", "At 300 K its phonons are strongly damped. Heat then also shifts their frequencies, which is left out, and can change the value by a third or more. The widths and the four-phonon share may be too high, and the conductivity too low, since the crystal has stiff bonds, with phonons up to 3490 cm⁻¹, and where such bonds swing, as in a molecular ion, this method can overstate four-phonon scattering. Hydrogen's zero-point motion is large, and its effect on the force constants is left out. In our test, r²SCAN gave LiH 1.5 times its measured conductivity, and NaH 3 times a pressed pellet's.", "In its harmonic spectrum, by frozen waves, a mode at Γ or on the zone's boundary is too soft, beside the calculation's noise, to be sure of its frequency or that it's real.", "The remaining notes are on the crystal's structure and ground state.", "Its volume ends 5% smaller than in the measured structure from which it began. The calculation leaves out thermal and zero-point expansion.", "The magnetic order is undecided, since the lowest states are too close to rank with confidence.", "The gap depends on the order: in r²SCAN+rVV10 and on the same k-points, another state, with opposed spins and no net moment, has a gap that is 0.05 eV wider."]}, "run_times": {"this_property": ["Drawing of randomly displaced supercells: 5 s on 4 vCPUs (AMD EPYC).", "r²SCAN+rVV10 single point, 74 runs (spin-polarised): from 17 s (138 atoms, 4 k-points) to 3.3 min (230 atoms, 6 k-points) on 16 vCPUs, summing to 66 min.", "PBEsol+U single point, 2 runs (46 atoms, 24 k-points, spin-polarised): 9 to 12 s each on 16 vCPUs (AMD EPYC).", "PBEsol+U search for the lowest filling of the orbitals (46 atoms, 6 k-points, spin-polarised, light settings): 78 s on 4 vCPUs (Intel Xeon).", "PBEsol+U relaxation, 3 runs (46 atoms, spin-polarised): from 11 s (18 k-points, 2 steps) to 51 s (24 k-points, 16 steps) on 16 vCPUs (AMD EPYC), summing to 1.7 min.", "PBEsol+U single point with band energies, 3 runs (46 atoms, 80 k-points, spin-polarised): from 32 s (bands at 46 k-points) to 43 s (bands at 25 k-points) on 16 vCPUs, summing to 1.9 min.", "PBEsol+U DFPT permittivity and Born charges with their ground state (46 atoms, 24 k-points, further k-points of its own for the field's response, spin-polarised): 2.5 min on 16 vCPUs (Intel Xeon).", "phono3py and FourPhonon, phonon Boltzmann transport with three-phonon scattering and randomly sampled four-phonon processes, after a fit of force constants to given forces (46 atoms, 90 three-phonon q-points): 22 min on 16 vCPUs (AMD EPYC).", "Together these used 25 vCPU-hours."]}}